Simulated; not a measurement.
{"formula": "Ti6GaSb2", "space_group": "P-62m", "property": "optical response and colour of a metal", "method": {"name": "r²SCAN", "program": "dft", "known_error": "In our tests on 21 metals, its reflectance near 633 nm missed the measured one by 4 percentage points in the median, but by 19 to 28 in copper, TiN and AuAl₂, and in an earlier test by 38 in VN."}, "notes": ["The spectrum is that of independent particles, without local fields or spin–orbit coupling. The free electrons' damping isn't calculated, but taken as 0.1 eV. The transitions between bands are smeared by 0.1 eV, and their lifetimes, which would smooth peaks and dips, are left out.", "A reflectance is a flat surface's at normal incidence, and the colour is that of its mirror reflection in daylight. They and ε are means over polarisations. The film is free-standing and has that mean ε, and the sunlight is AM1.5G. The sphere is far smaller than the wavelength, and a value for a range is a mean over photon energy. The dip is the lowest clear local minimum from 390 to 750 nm, and its place is only rough.", "The lowest plasmon is taken as the first energy at which ε₁ rises through zero with an ε₂ under 2, or under 5 if that zero is sharp. The strongest peak of energy loss can lie far higher. Over 8 eV ε₁ often grazes zero, so the plasmon can be many eV wide, and another zero could have counted. Its energy hasn't been tested against measurement."], "structure": {"cell": {"a": 7.107, "c": 3.717}, "sites": [["Ti", "3f", 0.3954, 0, 0], ["Ti", "3g", 0.7595, 0, 0.5], ["Ga", "1a", 0, 0, 0], ["Sb", "2d", "1/3", "2/3", 0.5]], "relaxed_in": "r²SCAN", "starting_structure": "a calculated one from the Open Quantum Materials Database"}, "values": {"unscreened_plasma_energy_of_free_electrons_eV": 1.77, "least_unscreened_plasma_energy_over_polarisations_eV": 1.31, "polarisation_of_plasmon_and_onset": "along c", "lowest_plasmon_eV": 17.44, "interband_onset_eV": null, "reflectance_percent": {"450 nm": 51, "550 nm": 44, "633 nm": 50, "650 nm": 52}, "permittivity_at_633_nm": {"ε1": 0.18, "ε2": 16}, "dip_in_reflectance": {"wavelength_nm": 540, "reflectance_percent": 44}, "interband_ε2": {"0.5 eV": 53, "0.75 eV": 52, "1 eV": 38, "1.25 eV": 33, "1.5 eV": 28, "2 eV": 16, "3 eV": 14, "5 eV": 7.7}, "colour_CIELAB": {"L*": 74, "a*": 5, "b*": -4, "C*": 7}, "sunlight_absorbed_by_an_opaque_piece_percent": 45, "daylight_through_a_10_nm_film_percent": 29, "width_of_hyperbolic_range_eV": 0.0, "absorption_of_a_small_sphere_in_water_um2_per_um3": {"400 to 700 nm": 15, "700 to 1350 nm": 4.6}, "mean_interband_ε2_from_800_to_2500_nm": 41}, "ground_state": {"method": "r²SCAN", "program": "dft", "energy_above_hull_meV_per_atom": 16, "magnetic_order": "none"}, "notes_on_the_results": {"notes": ["The free electrons' plasma energy is 1.77 eV (1.3 across c and 2.4 along c). The plasmon is given for light polarised along c, where the crystal conducts best. That polarisation's ε₁ first rises through zero at 0.30 eV, but with an ε₂ of 67 that is too damped to count as a plasmon. The lowest zero that is sharp, or has little loss, is the plasmon at 17.44 eV.", "Up to 8 eV, the mean ε₂ of the transitions between bands has local peaks of 18 at 2.7 eV, 9.7 at 5.4 eV and 9.5 at 6.5 eV. For light polarised along c, the ε₂ of the transitions between bands is already over 1 at 0.3 eV, the lowest energy that is looked at, so no onset is given. A clear window, in which it stays under 1 just above the plasmon, is looked for only where the plasmon lies under 5 eV.", "At 633 nm, by axis, ε is −0.97 + 16i across c and 2.5 + 16i along c. Depending on the polarisation, it reflects 51% across c and 47% along c, a contrast of 4 points.", "Between 0.5 and 5 eV, a small sphere of it in water absorbs with its most prominent peak at 4.88 eV, where its cross-section for each volume is 56 μm² per μm³ and ε is −0.79 + 7.7i for the polarisation that absorbs most. The sphere's plasmon needs ε₁ near −3.5 and a small ε₂.", "From 5.88 eV to 6.40 eV, ε₁ is negative for one polarisation and positive for another, and that is the widest of several such stretches. But to count as hyperbolic it has to be larger in size than ε₂ in both, and no such range is 0.05 eV wide. Within that stretch it comes nearest at 6.19 eV, where ε is 0.89 + 9.1i across c and −0.70 + 8.0i along c."]}, "run_times": {"this_property": ["r²SCAN single point with independent-particle optics (9 atoms, 432 k-points, 136 bands, k·p interpolation between the k-points): 83 s on 4 vCPUs (AMD EPYC)."]}}